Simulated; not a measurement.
{"formula": "Ca2ThSi8O20", "space_group": "I422", "property": "point defect", "of": {"defect": "Si vacancy"}, "method": {"name": "r²SCAN supercell at one k-point, searched from several starting structures in PBEsol, corrected for its size, and set against HSE06's band edges", "program": "VASP 6.6.1, with our DFT code for the band edges and the permittivity, and pydefect 0.10.1 for the correction"}, "notes": ["Charges from +2 to −4 were calculated, in a supercell of 124 atoms whose images lie 10.6 Å apart. There, at one mean-value k-point, away from Γ, VASP relaxed 61 defect structures with PBEsol, and then, with r²SCAN, the best at each charge that the defect held. A relaxation stops, often at its first step in the second functional, once it is predicted to gain under 4 meV more in the first or 8 meV in the second, and that gain is counted. One that runs out of steps may have up to 50 meV left. The size correction (after Kumagai and Oba) uses a static permittivity of 6.1 to 7.1 by axis.", "Only the nearest neighbours are listed, so longer bonds may be left out.", "The remaining notes are on the crystal's structure and ground state.", "The gap in r²SCAN is typically 20 to 30% too narrow, by our tests."], "caution": "Some of these results are doubtful; see the notes after them.", "values": {"stable_charges": null, "transition_levels": null, "formation_energy_with_fermi_level_at_valence_band_top_eV": null, "formation_energy_with_fermi_level_in_mid_gap_eV": null}, "structure": {"cell": {"a": 7.478, "c": 15.041}, "sites": [["Ca", "4c", 0, 0.5, 0], ["Th", "2a", 0, 0, 0], ["Si", "16k", 0.1674, 0.2479, 0.6474], ["O", "8j", 0.2037, 0.7037, 0.25], ["O", "16k", 0.0485, 0.2463, 0.3733], ["O", "16k", 0.106, 0.2569, 0.9193]], "relaxed_in": "r²SCAN", "starting_structure": "a measured one from the Crystallography Open Database"}, "ground_state": {"method": "r²SCAN", "program": "our DFT code", "energy_above_hull_meV_per_atom": 0, "magnetic_order": "none"}, "notes_on_the_results": {"notes": ["The band edges are HSE06's, by our DFT code, 6.8 eV apart. Aligned by the mean electrostatic potential, HSE06's valence-band top lies 0.83 eV below r²SCAN's, and its conduction-band bottom 0.35 eV above r²SCAN's, whose gap is 5.60 eV with the supercell's settings. These values leave out spin–orbit coupling, which hardly changes the ground state's gap. Unless it is said below, a deep level stays put while those edges move, so its depth changes by that edge's shift.", "The defect's levels aren't settled, since at a charge of +2, 0 and −2 a run didn't finish or didn't settle.", "The study goes on without counting those runs of the defect, so none of the numbers below is settled. As the Fermi level rises through the gap, the defect's charge goes from +2 to +1, then 0, then −1, then −2, then −4. (+2/+1) lies 1.47 eV above the valence-band top and 5.32 eV below the conduction-band bottom. (+1/0) lies 2.08 eV above the valence-band top and 4.71 eV below the conduction-band bottom. (0/−1) lies 2.95 eV above the valence-band top and 3.84 eV below the conduction-band bottom. (−1/−2) lies 3.71 eV above the valence-band top and 3.08 eV below the conduction-band bottom. (−2/−4) lies 4.19 eV above the valence-band top and 2.60 eV below the conduction-band bottom. It takes more than one electron at once (negative U), and there the charge −3 lies 0.26 eV higher.", "At a charge of −4, one Si atom nearby moves 1.4 Å, to lie between two empty sites, and then has 4 O at 1.63 Å. At a charge of −2, one O atom nearby moves 2.8 Å, into the empty site, and then has 1 O at 1.53 Å and 1 Si at 1.65 Å, while one other O atom moves 2.5 Å away from the site. At a charge of −1, with one unpaired electron and 96% of the atoms' spin on two O, one O atom nearby moves 2.5 Å, into the empty site, and then has 1 O at 1.35 Å, while one other O atom moves 1.6 Å. At a charge of 0, one O atom nearby moves 2.8 Å, into the empty site, and then has 2 O at 1.42 to 1.51 Å. At a charge of +1, with one unpaired electron and 92% of the atoms' spin on two O, one O atom nearby moves 2.7 Å, into the empty site, and then has 2 O at 1.26 to 1.52 Å.", "Formation energy, not settled: 5.99 eV with the Fermi level in mid-gap (2.88 eV at the valence-band top and −5.69 eV at the conduction-band bottom), under the conditions of growth that favour the defect most, with a chemical potential, counted from the element at 0 K, of −6.87 eV for Si, in equilibrium with O₂ gas at 1000 K and 1 bar, solid CaSiO₃ from the Materials Project and solid ThSiO₄ from the Materials Project. Under the conditions that favour it least, it costs 6.87 eV more. Where the energy is below zero, the defect would form until it had moved the Fermi level.", "At a charge of −2 the defect can capture a hole from the valence-band top, which frees 3.71 eV. Its luminescence isn't settled, since its levels aren't, so these numbers are only for information. The atoms then rearrange, by 8.2 amu^½ Å in mass-weighted distance, and give 1.80 eV to phonons, so the emission peaks at 1.91 eV. Of that relaxation, 0.25 eV is the correction for the cell's size, mostly for the ions' polarisation beyond it. The motion and its forces are only those within the cell. An atom moves by 1.5 Å or more, so that distance is too long if a like site lies nearer. By the forces that set off that motion, the phonons' mean energy is 41 meV, and so the Huang–Rhys factor is 44. That makes the band 0.64 eV wide at half its height in the cold, and 0.79 eV at 300 K. The two states' parabolas cross 0.51 eV up, which is the classical barrier to capture without light. Any error in HSE06's gap passes into these energies.", "At a charge of +2, 0 and −2 at least one starting structure didn't settle, or rearranged the whole cell, and is left out. At a charge of −2 or above, the vacancy's holes can bond the anions around it in many ways. So further starting structures brought those anions together, or moved one towards the empty site. The most promising new structures, if any, were also relaxed in r²SCAN, and count where it finds them clearly lower. A still lower one isn't ruled out."], "on_the_method": {"known_error": "This sort of defect wasn't checked systematically, but donors' levels deeper than 0.1 eV were 0.4 eV from measured ones on average, and anion vacancies' 0.6 eV; formation energies were 0.5 eV off for Schottky and Frenkel pairs, nearly all in halides, and a like calculation of neutral oxygen vacancies was 0.8 eV off."}}, "run_times": {"this_property": ["Our DFT code, r²SCAN single point (31 atoms, 3×3×3 k-mesh): 19 s on 4 vCPUs (AMD EPYC).", "Our DFT code, HSE06 single point (31 atoms, 16 k-points): 49 s on 16 vCPUs (AMD EPYC).", "Our DFT code, r²SCAN single point with band energies (31 atoms, 75 k-points, bands at 4 k-points): 32 s on 4 vCPUs (AMD EPYC).", "Our DFT code, r²SCAN DFPT Γ-point phonons, permittivity and Born charges with their ground state (31 atoms, 3×3×3 k-mesh, further k-points of its own for the field's response): 73 s on 16 vCPUs (AMD EPYC).", "pydefect, finite-size charge corrections, 51 runs: 2 to 3 s each on 4 vCPUs, summing to 2.1 min.", "Its runs, timed or not, include those on the perfect crystal, and any on an element, but not those behind its hull of competing phases."]}}